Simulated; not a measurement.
{"material": "amorphous SiO₂/largely crystalline HfO₂ with an oxide layer of 75% Mo and 25% La", "family": "dipole layers between amorphous silica and largely crystalline hafnia", "design": {"dopant": "Mo", "codopant": "La", "share": 25}, "added_cations_1e14_per_cm2": {"La": 1.81, "Mo": 5.44}, "method": "Learned potentials made this structure. NEP89 quenched the two films, and PET-MAD relaxed them, and then, with every mass set to 25 u, melted the middle of the stack at 5000 K, held it at 3200 K for 4.5 ps, cooled it to 1400 K in 9 ps and then to 100 K, and relaxed it. r²SCAN at 500 eV (PAW, Γ point, dipole correction) then relaxed it for up to 12 steps, towards 0.12 eV/Å. Atoms tagged 0 stayed where the potentials put them, and those tagged 2 moved as one body. The undoped stacks' and crystalline oxides' values were calculated beforehand in the DFT code, with the same PAW files. A threshold shift is the vacuum step of a blank, which is the same stack with a layer of HfO₂, less this stack's.", "check_against_measurements": "This method missed its check: for six elements, differences between mean shifts were 0.32 V off, where 0.25 was allowed and predicting no change gives 0.44. That supports a large change's direction, and not its size. The other quantities are unchecked. No measured shift was compared for Mo.", "limits": "There is no silicon channel, gate metal or fixed charge, and the layer was put at the interface by hand. The potentials have no explicit long-range electrostatics. PET-MAD's energies favour large dipoles more than r²SCAN's do, so it probably exaggerates differences between layers. The slab's free faces can set its gap. The melt's height is fixed by an assumed volume for each oxide, which the added thickness mostly repeats.", "note": "This is one small glass. Its step scatters from glass to glass by 0.6 to 1.2 V, depending on the layer, so only the mean of many is a prediction. A state's shares are as the DFT code divides it among the atoms, and another division would give other shares.", "zero_of_the_shifts": "The blank only adds HfO₂ to HfO₂, which should shift nothing, yet its vacuum step lies 0.26 ± 0.05 V from that of the stack with no layer, for an unknown cause. So the zero of these shifts is unsure by about that much, and those from the blank were mostly more negative than the measured ones.", "threshold_shift_of_all_cells_V": {"mean": -0.326, "standard_error": 0.084, "cells": 125, "mean_from_the_stack_with_no_layer": -0.053}, "r2SCAN": {"vacuum_step_hafnia_less_silica_eV": -2.318, "slab_gap_eV": 1.757, "highest_filled_state_shares": {"O": 0.94, "Si": 0.03, "Hf": 0.0, "Mo": 0.01, "La": 0.02}, "lowest_empty_state_shares": {"O": 0.35, "Si": 0.0, "Hf": 0.05, "Mo": 0.61, "La": 0.0}, "threshold_shift_V": 0.967, "largest_force_left_eV_per_angstrom": 1.103, "dopants": {"La": {"effective_coordination_number": 5.93, "oxygen_bond_angstrom": 2.459, "share_of_its_oxygens_on_Si": 0.08, "share_of_its_oxygens_on_Hf": 0.5}, "Mo": {"effective_coordination_number": 4.33, "oxygen_bond_angstrom": 1.812, "share_of_its_oxygens_on_Si": 0.25, "share_of_its_oxygens_on_Hf": 0.43}}, "Si_O_Si_bridges": 43, "oxygens_on_one_Si": 10, "O_O_bonds": 0}, "structure_from_the_learned_potentials": {"cell_angstrom": [10.5, 10.5, 30.0], "elements": "O O O O Si O O Si O Si O Si O O O O O Si Si O O Si Si Si O Si O O O Si O O O Si Si O O O Si O Si O O Si O Si O O Si O O O O O Si O O O O O O Si O Si Si O O O Si O O Si O O Hf O O O O O Hf O Hf Hf O O O Hf Hf O Hf Hf O O Hf Hf O O O O O O O O O Hf O O Hf Hf O O O O O O O Hf O O O Hf Hf Hf O Hf Hf O O O Hf O O O Hf O O O Hf O Hf O Hf O O Mo Mo La O O O O O O Mo O O Mo La O Mo O Mo O O O O O O O O O O", "tags": "11101010110011101010101001111111010100000111000000000001100111001111000111221212221211212222211111112212122121221211212111211122221221122111212211111111111111111111111111111", "positions_angstrom": [[3.304, 5.646, 11.398], [7.717, 7.936, 9.851], [6.287, 3.668, 13.794], [5.884, 2.443, 5.407], [4.142, 9.941, 12.973], [0.564, 1.267, 5.322], [7.249, 2.146, 11.904], [8.22, 1.629, 8.207], [9.098, 6.156, 9.269], [4.918, 5.962, 11.37], [4.979, 0.571, 7.173], [3.121, 4.092, 7.59], [9.057, 0.003, 11.159], [0.643, 9.377, 9.726], [9.82, 7.939, 11.436], [8.508, 2.124, 5.168], [0.79, 9.826, 12.428], [9.2, 8.319, 5.784], [1.686, 8.397, 8.924], [8.0, 7.351, 5.178], [5.582, 0.784, 9.818], [5.835, 0.018, 8.426], [10.342, 9.485, 11.162], [1.862, 1.843, 8.684], [3.276, 1.653, 5.538], [4.525, 7.918, 8.882], [8.483, 2.096, 9.697], [3.286, 4.975, 8.918], [1.123, 4.565, 10.313], [2.348, 5.573, 10.086], [8.484, 5.947, 11.928], [1.625, 6.935, 9.627], [7.012, 6.582, 7.456], [8.752, 6.914, 10.69], [3.934, 6.487, 6.077], [3.226, 8.846, 9.23], [9.583, 1.3, 7.404], [5.411, 6.386, 5.383], [4.66, 1.943, 6.357], [0.157, 7.94, 5.135], [6.974, 6.236, 5.854], [3.065, 8.76, 13.273], [3.258, 1.786, 9.545], [6.078, 3.267, 12.25], [1.915, 0.639, 7.593], [9.534, 1.0, 5.801], [1.792, 3.168, 7.722], [2.84, 7.321, 5.218], [8.152, 7.243, 8.416], [7.395, 0.229, 8.019], [2.162, 9.77, 5.332], [4.149, 7.168, 7.519], [7.429, 4.682, 5.536], [3.195, 5.057, 6.302], [1.643, 8.293, 5.715], [4.751, 2.453, 11.743], [5.035, 6.928, 10.05], [9.048, 9.944, 5.533], [7.467, 2.858, 7.449], [7.904, 7.59, 14.01], [5.878, 4.648, 11.328], [8.585, 1.577, 11.213], [4.41, 3.12, 7.446], [1.981, 0.748, 5.947], [4.307, 1.338, 10.674], [0.804, 2.027, 9.922], [5.7, 8.936, 8.521], [3.753, 0.108, 11.575], [7.337, 3.072, 5.841], [9.196, 7.953, 7.387], [1.437, 8.235, 7.312], [1.495, 9.065, 13.711], [4.051, 0.316, 20.568], [0.332, 8.595, 21.177], [2.109, 0.444, 24.437], [0.356, 6.843, 24.861], [4.946, 4.524, 17.129], [2.112, 9.691, 22.853], [7.387, 0.474, 20.942], [5.61, 9.698, 22.849], [9.108, 0.446, 24.435], [5.609, 7.171, 23.05], [9.15, 9.866, 20.702], [5.609, 0.448, 24.433], [7.317, 3.15, 21.194], [8.996, 3.27, 19.254], [5.609, 1.921, 23.043], [7.338, 1.818, 19.418], [7.36, 8.285, 23.333], [7.36, 4.403, 24.806], [5.609, 5.698, 24.438], [0.361, 3.031, 23.335], [3.86, 4.402, 24.81], [1.72, 10.093, 14.962], [7.549, 7.091, 19.193], [0.339, 2.106, 19.44], [9.594, 6.212, 19.975], [5.488, 2.805, 19.276], [0.597, 6.742, 17.746], [1.957, 2.245, 15.447], [0.359, 4.401, 24.806], [9.11, 7.166, 23.04], [0.35, 3.497, 21.158], [7.362, 6.845, 24.86], [7.518, 8.458, 21.13], [7.36, 3.035, 23.332], [2.109, 7.164, 23.047], [5.548, 6.188, 15.139], [3.858, 8.283, 23.337], [8.909, 4.515, 20.76], [7.36, 9.653, 24.808], [0.358, 9.65, 24.804], [7.469, 6.104, 17.605], [2.109, 1.914, 23.045], [3.74, 7.091, 17.478], [4.102, 5.512, 20.058], [3.857, 6.844, 24.865], [5.509, 4.207, 20.709], [9.11, 1.917, 23.045], [9.206, 2.656, 15.44], [3.746, 3.288, 21.248], [2.199, 4.468, 20.613], [3.859, 3.034, 23.335], [3.661, 7.37, 19.509], [1.758, 6.409, 20.202], [2.105, 10.108, 20.756], [2.109, 5.694, 24.438], [5.609, 4.449, 22.851], [3.858, 1.594, 24.861], [3.86, 9.652, 24.81], [4.144, 1.236, 18.605], [7.358, 1.595, 24.858], [9.107, 9.694, 22.85], [3.089, 10.428, 17.27], [5.756, 9.663, 20.655], [9.11, 4.443, 22.849], [0.359, 1.592, 24.864], [1.949, 8.706, 19.202], [9.788, 6.322, 13.464], [9.298, 8.496, 19.053], [9.109, 5.697, 24.432], [9.422, 5.341, 15.126], [0.36, 8.28, 23.332], [2.111, 4.443, 22.854], [7.451, 2.102, 17.307], [0.756, 3.274, 11.604], [3.039, 0.888, 15.717], [7.251, 4.347, 15.746], [4.11, 0.501, 14.238], [5.674, 9.339, 12.917], [9.112, 0.731, 18.989], [8.982, 10.387, 16.048], [9.763, 2.304, 12.07], [3.81, 8.449, 21.203], [0.406, 7.474, 19.27], [0.22, 1.972, 17.396], [0.66, 7.7, 13.978], [4.208, 5.823, 16.296], [0.703, 4.126, 16.228], [1.543, 3.801, 18.884], [6.176, 7.885, 14.001], [0.373, 4.686, 12.807], [9.063, 1.425, 16.719], [7.09, 5.556, 20.426], [5.763, 8.66, 15.453], [5.924, 0.269, 18.873], [5.644, 7.991, 19.359], [2.085, 2.625, 12.375], [2.176, 1.214, 19.378], [2.716, 5.244, 15.565], [4.27, 1.936, 16.644], [0.302, 0.646, 20.945], [5.326, 6.776, 12.704]]}, "structure_after_r2SCAN": {"cell_angstrom": [10.5, 10.5, 30.0], "elements": "O O O O Si O O Si O Si O Si O O O O O Si Si O O Si Si Si O Si O O O Si O O O Si Si O O O Si O Si O O Si O Si O O Si O O O O O Si O O O O O O Si O Si Si O O O Si O O Si O O Hf O O O O O Hf O Hf Hf O O O Hf Hf O Hf Hf O O Hf Hf O O O O O O O O O Hf O O Hf Hf O O O O O O O Hf O O O Hf Hf Hf O Hf Hf O O O Hf O O O Hf O O O Hf O Hf O Hf O O Mo Mo La O O O O O O Mo O O Mo La O Mo O Mo O O O O O O O O O O", "tags": "11101010110011101010101001111111010100000111000000000001100111001111000111221212221211212222211111112212122121221211212111211122221221122111212211111111111111111111111111111", "positions_angstrom": [[3.304, 5.636, 11.403], [7.653, 7.841, 9.86], [6.074, 3.693, 13.612], [5.884, 2.443, 5.407], [3.972, 9.744, 12.903], [0.564, 1.267, 5.322], [7.195, 2.073, 11.872], [8.22, 1.629, 8.207], [9.091, 6.11, 9.208], [4.925, 5.87, 11.238], [4.979, 0.571, 7.173], [3.121, 4.092, 7.59], [8.95, -0.139, 11.134], [0.559, 9.28, 9.722], [9.698, 7.787, 11.419], [8.508, 2.124, 5.168], [0.677, 9.569, 12.419], [9.2, 8.319, 5.784], [1.654, 8.346, 8.924], [8.0, 7.351, 5.178], [5.558, 0.746, 9.83], [5.835, 0.018, 8.426], [10.218, 9.32, 11.133], [1.862, 1.843, 8.684], [3.276, 1.653, 5.538], [4.505, 7.918, 8.869], [8.488, 2.042, 9.713], [3.23, 4.923, 8.955], [1.059, 4.559, 10.443], [2.303, 5.533, 10.124], [8.377, 5.72, 11.808], [1.584, 6.883, 9.629], [7.012, 6.582, 7.456], [8.673, 6.768, 10.645], [3.934, 6.487, 6.077], [3.187, 8.806, 9.253], [9.583, 1.3, 7.404], [5.411, 6.386, 5.383], [4.66, 1.943, 6.357], [0.157, 7.94, 5.135], [6.974, 6.236, 5.854], [2.959, 8.486, 13.114], [3.222, 1.745, 9.562], [5.988, 3.184, 12.106], [1.915, 0.639, 7.593], [9.534, 1.0, 5.801], [1.792, 3.168, 7.722], [2.84, 7.321, 5.218], [8.152, 7.243, 8.416], [7.395, 0.229, 8.019], [2.162, 9.77, 5.332], [4.149, 7.168, 7.519], [7.429, 4.682, 5.536], [3.195, 5.057, 6.302], [1.643, 8.293, 5.715], [4.67, 2.302, 11.759], [5.013, 6.849, 9.945], [9.048, 9.944, 5.533], [7.467, 2.858, 7.449], [7.77, 7.341, 14.032], [5.787, 4.492, 11.105], [8.522, 1.451, 11.207], [4.41, 3.12, 7.446], [1.981, 0.748, 5.947], [4.249, 1.216, 10.667], [0.767, 2.013, 9.886], [5.678, 8.944, 8.54], [3.671, -0.049, 11.506], [7.337, 3.072, 5.841], [9.196, 7.953, 7.387], [1.437, 8.235, 7.312], [1.366, 8.613, 13.551], [3.16, 0.232, 20.144], [-0.531, 8.462, 20.619], [1.221, 0.3, 23.873], [-0.531, 6.698, 24.297], [4.475, 4.286, 16.622], [1.225, 9.547, 22.289], [6.531, 0.35, 20.436], [4.722, 9.554, 22.285], [8.22, 0.301, 23.871], [4.722, 7.027, 22.486], [8.279, 9.763, 20.175], [4.721, 0.304, 23.87], [6.462, 3.032, 20.635], [8.151, 3.165, 18.662], [4.721, 1.777, 22.48], [6.481, 1.677, 18.874], [6.472, 8.141, 22.769], [6.472, 4.258, 24.242], [4.721, 5.553, 23.874], [-0.527, 2.886, 22.771], [2.973, 4.258, 24.246], [1.462, 9.367, 14.99], [6.683, 7.031, 18.693], [-0.513, 1.961, 18.924], [8.745, 6.09, 19.409], [4.679, 2.74, 18.723], [-0.347, 6.892, 17.091], [1.002, 1.31, 14.641], [-0.529, 4.256, 24.242], [8.222, 7.022, 22.476], [-0.534, 3.386, 20.606], [6.474, 6.701, 24.296], [6.619, 8.33, 20.598], [6.472, 2.89, 22.768], [1.221, 7.019, 22.483], [5.001, 6.151, 14.748], [2.97, 8.139, 22.773], [8.049, 4.391, 20.182], [6.472, 9.508, 24.244], [-0.53, 9.506, 24.24], [6.754, 6.042, 17.115], [1.222, 1.769, 22.481], [2.911, 6.709, 16.921], [3.23, 5.426, 19.56], [2.969, 6.699, 24.301], [4.655, 4.121, 20.155], [8.223, 1.772, 22.482], [8.529, 2.266, 14.878], [2.891, 3.142, 20.669], [1.347, 4.359, 20.066], [2.971, 2.89, 22.771], [2.784, 7.25, 18.877], [0.873, 6.261, 19.518], [1.221, 9.923, 20.211], [1.221, 5.55, 23.874], [4.721, 4.305, 22.287], [2.971, 1.449, 24.297], [2.973, 9.508, 24.246], [3.225, 1.227, 18.256], [6.47, 1.451, 24.295], [8.219, 9.55, 22.286], [2.877, 10.136, 16.994], [4.86, 9.556, 20.106], [8.222, 4.299, 22.285], [-0.529, 1.448, 24.3], [1.075, 8.577, 18.619], [9.572, 6.022, 13.417], [8.386, 8.41, 18.534], [8.221, 5.552, 23.868], [9.136, 4.989, 15.019], [-0.528, 8.136, 22.768], [1.224, 4.298, 22.29], [6.691, 1.868, 16.769], [0.704, 3.112, 11.55], [2.341, 0.478, 15.396], [6.908, 4.236, 15.604], [3.683, 0.3, 14.161], [5.521, 9.265, 13.022], [8.265, 0.592, 18.486], [8.25, 10.068, 15.581], [9.757, 2.076, 12.055], [2.905, 8.315, 20.624], [-0.492, 7.384, 18.692], [-0.532, 1.67, 16.904], [0.606, 7.221, 13.738], [3.66, 5.533, 15.781], [0.395, 3.42, 15.399], [0.808, 3.536, 18.406], [6.052, 7.722, 13.999], [0.19, 4.375, 12.91], [8.307, 1.133, 16.205], [6.233, 5.446, 19.868], [5.663, 8.401, 15.511], [5.054, 0.221, 18.425], [4.761, 7.899, 18.798], [2.08, 2.533, 12.292], [1.255, 0.941, 18.828], [2.352, 4.789, 14.916], [2.609, 2.088, 16.417], [-0.576, 0.52, 20.453], [5.534, 6.717, 12.457]]}, "run_times": ["melt and quench of 2 cells with the learned potential PET-MAD, 64 runs (173 atoms): 2,351 to 5,609 s each on 4 vCPUs (AMD EPYC, Intel Xeon).", "r²SCAN relaxation, 127 runs (173 atoms): 161 to 933 s each on 16 vCPUs (AMD EPYC, Intel Xeon).", "HSE06 single point, 4 runs (173 atoms): 524 to 1,061 s each on 16 vCPUs (AMD EPYC, Intel Xeon)."]}